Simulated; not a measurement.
{"formula": "CaPb3Cl4F4", "space_group": "P4mm", "property": "band gap", "method": {"name": "HSE06, without phonons or spin–orbit coupling, but for the values that name the coupling", "program": "dft", "known_error": "In our tests on ten halides of Tl or Pb, HSE06 without spin–orbit coupling missed the measured gap by 0.3 eV on average, either way."}, "notes": ["HSE06's band edges were sought on its k-mesh, at points where the ground state's bands lie at or near their edges, and where its own levels pointed to a narrower gap. So a place that symmetry doesn't fix is usually taken from those bands, and is only rough.", "The change that spin–orbit coupling makes to the gap is from HSE06 made self-consistent with it.", "In our tests on five halides of Tl or Pb, HSE06's gap with the coupling was 0.4 to 1.0 eV narrower than the measured one.", "Coordinates of k are in the reciprocal axes of the conventional cell."], "structure": {"cell": {"a": 4.056, "c": 14.319}, "sites": [["Ca", "1a", 0, 0, 0], ["Pb", "1a", 0, 0, 0.4987], ["Pb", "1b", 0.5, 0.5, 0.1925], ["Pb", "1b", 0.5, 0.5, 0.7093], ["Cl", "1a", 0, 0, 0.2663], ["Cl", "1a", 0, 0, 0.7854], ["Cl", "1b", 0.5, 0.5, 0.4213], ["Cl", "1b", 0.5, 0.5, 0.9257], ["F", "2c", 0.5, 0, 0.0868], ["F", "2c", 0.5, 0, 0.6029]], "relaxed_in": "r²SCAN", "starting_structure": "a calculated one, made by putting other elements into a structure from the Materials Project or the Crystallography Open Database and relaxing it with the learned potential PET-OMat"}, "values": {"band_gap_eV": 4.78, "gap_type": "indirect", "valence_top_at": "near k = (0.43, 0, 0.5)", "conduction_bottom_at": "Γ", "least_direct_gap_eV": 4.93, "least_direct_gap_at": "Γ", "band_gap_with_spin_orbit_eV": 4.41, "least_direct_gap_with_spin_orbit_eV": 4.57}, "ground_state": {"method": "r²SCAN", "program": "dft", "energy_above_hull_meV_per_atom": 30, "band_gap_eV": 4.16, "band_gap_with_spin_orbit_eV": 3.78, "magnetic_order": "none"}, "run_times": {"this_property": ["HSE06 single point with band energies, 2 runs (12 atoms): 7 s (16 k-points, bands at 2 k-points) and 10 s (36 k-points, bands at 4 k-points) on 16 vCPUs.", "HSE06+SOC single point with band energies (12 atoms, 16 k-points, bands at 2 k-points): 39 s on 16 vCPUs (AMD EPYC).", "Together these used 15 vCPU-minutes."]}}